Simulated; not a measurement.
{"formula": "Au6ZnIn", "space_group": "Fmmm", "property": "orbital make-up of the electronic states", "method": {"name": "r²SCAN, with Löwdin's projections of the states", "program": "our DFT code", "known_error": "In our tests on 61 crystals, our DFT code and VASP agreed within 0.05 eV on a centre and 1 point on a share nine times in ten, but another choice of orbitals often changes a share by 10 to 60% of itself, and typically moves a centre by 0.1 eV, or by 0.3 for an early metal's d and 0.7 for a metal's p."}, "notes": ["Our DFT code projects the states on free atoms' orbitals, made orthogonal by Löwdin's method, and our own script averages over energy, so counts and shares are approximate.", "A shell's centre is the mean energy of the middle 80% of its filled states, over all its element's atoms, and its marks are the means around their 10% and 90% points. Its count includes its share of the bonds, so a formally empty shell has one too.", "In our tests against measurement (in arXiv:1505.05245 and arXiv:2007.11150), r²SCAN put the d states of Zn and Cd 1.6 to 3.2 eV too high.", "Energies are from the Fermi level, and states are counted down to −12 eV, or −17 for Zn 3d, In 5s and In 5p. A shell may have gaps between its marks, so its centre is a mean and needn't be a level. Weight in a distant band can pull a mark far out, and the centre too.", "Densities of states are of both spins, and are converged to about 5%, except beside narrow peaks and in dips. Those at the Fermi level are averaged over about 0.1 eV, so beside a steep edge they take in its tail.", "These states are calculated without spin–orbit coupling, which would split Au 5d and In 5p."], "caution": "Some of these results are doubtful; see the notes after them.", "values": {"filled_shells": {"Au 5d": {"electrons_per_atom": 9.7, "centre_eV": -4.63, "lower_mark_eV": -6.4, "upper_mark_eV": -2.9}, "Zn 3d": {"electrons_per_atom": 10.0, "centre_eV": -7.78, "lower_mark_eV": -8.0, "upper_mark_eV": -6.9}, "In 5s": {"electrons_per_atom": 1.3, "centre_eV": -6.44, "lower_mark_eV": -9.3, "upper_mark_eV": -1.0}, "In 5p": {"electrons_per_atom": 2.6, "centre_eV": -4.3, "lower_mark_eV": -7.7, "upper_mark_eV": -0.7}}, "states_at_the_fermi_level_per_eV_per_atom": 0.33, "mean_states_per_eV_per_atom_in_ranges_from_the_fermi_level": {"−1.5 to 0 eV": 0.28, "−0.3 to 0 eV": 0.31, "0 to 0.3 eV": 0.35, "0 to 1.5 eV": 0.29}, "shares_at_the_fermi_level_percent": {"Au 5d": 22, "In 5p": 16, "In 5s": 7, "the rest": 56}, "states_at_the_fermi_level_per_eV_per_atom_of_its_element": {"Au 5d": 0.094, "Zn 3d": 0.007, "In 5s": 0.17, "In 5p": 0.41}}, "structure": {"cell": {"a": 6.965, "b": 7.192, "c": 11.397}, "sites": [["Au", "8i", 0, 0, 0.2422], ["Au", "16j", 0.25, 0.25, 0.1231], ["Zn", "4a", 0, 0, 0], ["In", "4b", 0, 0, 0.5]], "relaxed_in": "r²SCAN", "starting_structure": "a calculated one from the Alexandria database"}, "ground_state": {"method": "r²SCAN", "program": "our DFT code", "energy_above_hull_meV_per_atom": 47, "magnetic_order": "none"}, "notes_on_the_results": {"notes": ["Within 1.5 eV of the Fermi level the density of states, per eV and atom and averaged over about 0.1 eV, is highest (0.35) at +0.05 eV. Within 1.5 eV of the Fermi level it is lowest (0.23) at the upper end of that range.", "The rest of the states lies in shells that aren't named, such as most elements' outer s, or in no orbital, as between the atoms. At the Fermi level it is so large that the named shells are a poor description. Most metals' empty p shells aren't projected on, so their neighbours' counts and shares take in part of that weight."]}, "run_times": {"this_property": ["Our DFT code, r²SCAN single point with density of states (8 atoms, 8×8×8 k-mesh, 14×14×14 k-mesh for the density of states): 38 s on 16 vCPUs (Intel Xeon)."]}}